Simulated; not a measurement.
{"formula": "Y2GaBi", "space_group": "Cmcm", "property": "Bader charges", "method": {"name": "r²SCAN+rVV10, with Bader's analysis of the density", "program": "our DFT code", "known_error": "In our tests on over 100 crystals, our DFT code's and VASP's mean charges of an element differed by 0.01 e in the median, and by about 0.3 e at most, in perchlorates, where our DFT code's match a calculation with all the electrons."}, "notes": ["Sites are numbered by element in the order of the structure's list, and are given only where an element's atoms differ by 0.05 e or more.", "A Bader charge is not an oxidation state: in a salt it's usually smaller, and in an alloy it also counts how the atoms share the space.", "Our own script averages the atoms' charges, and gives any maximum of the density on a bond between two like atoms of a non-metal or metalloid to those atoms.", "Electrons between the atoms, as in an electride, count as an atom's unless the density has a maximum there.", "The values leave out spin–orbit coupling."], "structure": {"cell": {"a": 4.437, "b": 23.373, "c": 4.257}, "sites": [["Y", "4c", 0, 0.0587, 0.25], ["Y", "4c", 0, 0.3252, 0.25], ["Ga", "4c", 0, 0.4644, 0.25], ["Bi", "4c", 0, 0.1893, 0.25]], "relaxed_in": "r²SCAN+rVV10", "starting_structure": "a calculated one from the Alexandria database"}, "values": {"mean_charges_e": {"Y": 1.63, "Ga": -1.52, "Bi": -1.74}, "charges_of_unlike_sites_e": {"Y1": 1.6, "Y2": 1.66}, "mean_basin_volumes_Å3": {"Y": 17.8, "Ga": 31.6, "Bi": 43.2}}, "ground_state": {"method": "r²SCAN+rVV10", "program": "our DFT code", "energy_above_hull_meV_per_atom": 62, "magnetic_order": "none"}, "run_times": {"this_property": ["Our DFT code, r²SCAN+rVV10 single point with Bader charges (8 atoms, 480 k-points): 15 s on 16 vCPUs (AMD EPYC)."]}}